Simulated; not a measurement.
{"formula": "Sr4Ti4O11", "space_group": "Amm2", "property": "Bader charges", "method": {"name": "r²SCAN+U (U = 1.4 eV on Ti), with Bader's analysis of the density", "program": "our DFT code", "known_error": "In our tests on over 100 crystals, our DFT code's and VASP's mean charges of an element differed by 0.01 e in the median, and by about 0.3 e at most, in perchlorates, where our DFT code's match a calculation with all the electrons."}, "notes": ["Sites are numbered by element in the order of the structure's list, and are given only where an element's atoms differ by 0.05 e or more.", "A Bader charge is not an oxidation state: in a salt it's usually smaller, and in an alloy it also counts how the atoms share the space.", "Our own script averages the atoms' charges, and gives any maximum of the density on a bond between two like atoms of a non-metal or metalloid to those atoms.", "Electrons between the atoms, as in an electride, count as an atom's unless the density has a maximum there.", "The remaining notes are on the crystal's structure and ground state.", "r²SCAN+U can choose the wrong magnetic order, or give one to a crystal that really has none."], "caution": "The crystal's structure or ground state is in some doubt; see the notes after the results.", "structure": {"cell": {"a": 7.867, "b": 7.846, "c": 7.842}, "sites": [["Sr", "4c", 0.2363, 0, 0], ["Sr", "4c", 0.2406, 0, 0.4989], ["Ti", "4d", 0, 0.2475, 0.7485], ["Ti", "4e", 0.5, 0.2365, 0.2488], ["O", "2a", 0, 0, 0.2543], ["O", "2a", 0, 0, 0.7388], ["O", "2b", 0.5, 0, 0.2048], ["O", "4d", 0, 0.2417, 0.9973], ["O", "4e", 0.5, 0.2209, 0.4926], ["O", "8f", 0.2543, 0.2398, 0.7468]], "relaxed_in": "r²SCAN+U (U = 1.4 eV on Ti)", "starting_structure": "a calculated one from the Open Quantum Materials Database"}, "values": {"mean_charges_e": {"Sr": 1.61, "Ti": 2.15, "O": -1.36}, "charges_of_unlike_sites_e": {"Ti1": 2.29, "Ti2": 2.01, "O1": -1.37, "O2": -1.35, "O3": -1.3, "O4": -1.36, "O5": -1.38, "O6": -1.38}, "mean_basin_volumes_Å3": {"Sr": 16.0, "Ti": 8.7, "O": 13.0}}, "ground_state": {"method": "r²SCAN+U", "program": "our DFT code", "energy_above_hull_meV_per_atom": 44, "magnetic_order": "ferromagnetic", "kind_of_order_is_decided_in_this_method": false}, "notes_on_the_results": {"notes": ["The remaining notes are on the crystal's structure and ground state.", "The crystal's relaxation began in space group P1 with 19 atoms in the primitive cell, and ended within 0.03 Å of the higher symmetry of space group Amm2.", "The lowest calculated mixture of competing phases rests on the fitted energy of Ti, with which that metal's compounds are usually off by 0.1 eV for each of its atoms, and seldom by over 0.3. Alloys and other metal-rich compounds of Ti are left out in r²SCAN+U, and one of them might lower the mixture.", "The magnetic order is undecided, since the lowest states are too close to rank with confidence.", "The crystal comes out as a metal with its U, which suits insulators: a U favours moments, and an order of charges or orbitals that would open a gap can be missed."]}, "run_times": {"this_property": ["Our DFT code, r²SCAN+U single point with Bader charges (19 atoms, 400 k-points, spin-polarised): 2.0 min on 16 vCPUs (AMD EPYC)."]}}